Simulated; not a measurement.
{"step": "NH3* + F* → NH2* + HF*", "face": "tetragonal MoSi₂(110)", "about": "Part of a network of reactions for the thermal atomic layer deposition of MoSi2 on itself. The slab was cut from the crystal at rev-vdW-DF2's lattice (a = 3.215, c = 7.867 Å), and is 6.8 Å thick, with its lowest 50% of atoms held and Mo and Si outermost. In rev-vdW-DF2 its surface energy is 8% above that of the lowest face that was tried, (112), at chemical potentials midway between those of the film's equilibria with its two neighbouring solids. In rev-vdW-DF2's tests of this slab with Cl, CO and an adatom, a finer k-mesh than the energies' moved an energy of adsorption by up to 0.005 eV (0.2%), a wider cell (where the site was the same) by 0.007 eV (0.3%), and more held layers by 0.04 eV (2.1%), where the percentages are of those energies' mean size. The film is taken to be this form of the crystal, though it may grow in another, or be amorphous.", "method": "Plane-wave PAW DFT in our DFT code. rev-vdW-DF2 made the structures and vibrations, from starts that learned potentials proposed, and r²SCAN+rVV10, optB88-vdW and RPBE are single points on those structures. optB88-vdW is close kin to rev-vdW-DF2, so their agreement shows little, and RPBE has no dispersion, so it binds large fragments too weakly. A star marks what is adsorbed. Each fragment is alone in its cell on a clean face, where a film that grows is crowded and rough. Energies are electronic, with no zero-point energy unless they say so. The slab is Mo28Si56, with its lowest 42 atoms held, in a cell of 1.25 nm² by 22.5 Å, with a dipole correction. Its k-mesh is 2×2 shifted for structures and 3×3 for energies, which are extrapolated from a Gaussian smearing of 0.2 eV. Each energy had a search for lower electronic states. rev-vdW-DF2's also tested for a magnet, and the other methods have spin only where it found one. Wavenumbers are with the slab held still, so by the reduced mass the stretch of a bond to one of its atoms is too low, by up to about half where that atom is much the lighter. Reactants and products are each at their lowest found, and apart, from runs that aren't among those timed here. Atoms count as bonded within 1.22 times the sum of their covalent radii plus 0.1 Å, and hollows of different stacking aren't told apart.", "search": "The learned potential PET-MAD began 18 scans and 40 guesses with the bonds half made, and refined the lowest, which it also tried at 24 other places. Another learned potential climbed from 32 copies of the lowest tops. DFT tried 3 of the lowest paths, and a lower one may exist. Moves between sites and conformers are taken to be faster than the step. One calculator jumped between all these structures, which is the likely cause of any warning on its trajectory's energy.", "known_errors": ["Against 15 barriers of small molecules on Ru, Rh, Ir and NiAl, derived from measurements (three are those of functionals that match molecular beams, one of them RPBE), the mean absolute error was 0.41 eV (46% of the mean size) in rev-vdW-DF2, 0.50 (55%) in r²SCAN+rVV10, 0.35 (39%) in optB88-vdW and 0.16 (18%) in RPBE. On average rev-vdW-DF2 put the 7 from the gas 0.56 eV (77%) too low, the 5 splittings on the surface 0.29 eV (31%) too low and the 3 recombinations 0.28 eV (22%) too high. In rev-vdW-DF2, 29 differences between them of over 0.2 eV (0.87 on average) were 58% off, and 86% had the right sign. So rev-vdW-DF2 missed our pass mark (0.2 eV and 25%, with differences under 50% off and 85% right in sign). RPBE met it. Trends between faces are barely tested. No measured case had a halogen, a precursor or a large ligand, or was on Mo or a silicide.", "A random 162 steps were searched again on PET-MAD alone, about three times as hard and from another seed. In rev-vdW-DF2 its top was over 0.1 eV lower (about 14% of a typical barrier) in 24, and that much higher in 11. Only 10 of the lower ones were converged saddles that lead to the products, and those were at most 0.5 eV lower.", "As a test of the program alone, VASP made r²SCAN+rVV10 single points on the same structures for 1099 steps of smaller fragments without spin. Its barriers differed from our DFT code's by a mean 0.004 eV (0.6% of their mean size), and by at most 0.03."], "outcome": "The top is a saddle that was converged on DFT's forces, with a negative curvature along its mode. DFT relaxations from its two sides gave the structures before and after it. Those could stop at 0.05 eV/Å, so either may be a shelf and no true minimum.", "top_above_the_reactants_eV": {"rev-vdW-DF2": 1.26, "r²SCAN+rVV10": 1.25, "optB88-vdW": 1.3, "RPBE": 1.34, "range": "0.09 eV, 7% of their mean size (0.05 eV without RPBE)"}, "reaction_energy_eV": {"rev-vdW-DF2": 1.01, "r²SCAN+rVV10": 1.0, "optB88-vdW": 1.06, "RPBE": 1.07, "range": "0.07 eV, 7% of their mean size (0.06 eV without RPBE)", "signs": "agree"}, "rates": {"about": "By transition-state theory, at kT/h over the highest in free energy of the top and the two sides, with no tunnelling, diffusion or count of equivalent paths. Where two fragments meet, a constant is per site, and is to be multiplied by both coverages. The adsorbate's atoms vibrate harmonically on a rigid slab, with imaginary modes and those under 50 cm⁻¹ raised to that, which understates the entropy of what is loosely bound.", "°C": [200, 300, 400], "forward": {"rev-vdW-DF2_zero_point_change_to_the_top_eV": -0.08, "rev-vdW-DF2_prefactor_over_the_top_at_300_°C_per_s": "6.4e+11", "log10_rate_constant_per_s": {"rev-vdW-DF2": [-0.7, 1.5, 3.0], "r²SCAN+rVV10": [-0.6, 1.6, 3.1], "optB88-vdW": [-1.2, 1.1, 2.7], "RPBE": [-1.6, 0.7, 2.4], "range": [1.0, 0.9, 0.7], "range_without_RPBE": [0.6, 0.5, 0.4]}}, "backward": {"rev-vdW-DF2_zero_point_change_to_the_top_eV": -0.01, "rev-vdW-DF2_prefactor_over_the_top_at_300_°C_per_s": "1.8e+12", "log10_rate_constant_per_s": {"rev-vdW-DF2": [9.7, 10.2, 10.5], "r²SCAN+rVV10": [9.8, 10.2, 10.5], "optB88-vdW": [9.8, 10.3, 10.5], "RPBE": [9.5, 10.0, 10.3], "range": [0.3, 0.3, 0.2], "range_without_RPBE": [0.1, 0.1, 0.0]}}}, "in_rev-vdW-DF2": {"apart": {"NH3*": "N to 1 Mo", "F*": "F to 1 Mo", "HF*": "F to 1 Mo", "NH2*": "N to 1 Mo and 1 Si"}, "along_the_path": {"before": {"eV_against_the_top_on_the_structures_mesh": -0.88, "parting_N1–H2_Å": 1.06, "forming_H2–F5_Å": 1.63, "bonded": "N to 1 Si; F to 1 Mo"}, "top": {"eV_against_the_top_on_the_structures_mesh": 0.0, "parting_N1–H2_Å": 1.72, "forming_H2–F5_Å": 0.99, "bonded": "N to 1 Mo and 1 Si; F to 1 Mo"}, "after": {"eV_against_the_top_on_the_structures_mesh": -0.24, "parting_N1–H2_Å": 4.56, "forming_H2–F5_Å": 0.96, "bonded": "N to 1 Mo and 1 Si; F to 1 Mo"}}, "at_the_top": {"bonds_to_the_slab_Å": {"N1–Si(s)": [1.88], "N1–Mo(s)": [2.62], "F5–Mo(s)": [2.42]}, "own_bonds_Å": {"N1–H3": 1.03, "N1–H4": 1.03, "H2–F5": 0.99}, "bader_charge_e": -0.76, "bader_charges_e": {"N1": -1.43, "H2": 0.67, "H3": 0.37, "H4": 0.37, "F5": -0.74}, "work_function_eV": {"clean": 4.45, "with_it": 4.18}, "d_band_centre_of_the_bonded_atoms_when_clean_eV": -0.11, "largest_move_of_a_slab_atom_Å": 0.15, "wavenumbers_cm-1": "174i 98 153 194 242 438 467 602 705 938 949 1456 2800 3288 3405", "structure_Å": "N1 0.00 0.00 1.79; H2 0.54 1.56 2.27; H3 0.92 -0.27 2.16; H4 -0.77 -0.37 2.36; F5 1.04 2.41 2.31; Si(s) -0.37 0.72 0.10; Mo(s) 0.48 -1.79 -0.06; Mo(s) 1.37 2.66 -0.07"}}, "run_times": ["a search for a fragment's poses with the learned potential PET-MAD (88 atoms): 115 s on 16 vCPUs (AMD EPYC).", "a search for a step's saddles with the learned potential PET-MAD (89 atoms): 2,190 s on 16 vCPUs (AMD EPYC).", "rev-vdW-DF2 search for a saddle and its ends in our DFT code, with the learned potential PET-MAD choosing the steps, 2 runs (89 atoms): 533 to 1,443 s each on 16 vCPUs (Intel Xeon).", "rev-vdW-DF2 relaxation of a slab in our DFT code (84 atoms): 23 s on 16 vCPUs (AMD EPYC).", "rev-vdW-DF2 single point on a slab in our DFT code, with a search for lower electronic states, 3 runs (84 to 89 atoms): 35 to 478 s each on 16 vCPUs (AMD EPYC, Intel Xeon).", "r²SCAN+rVV10 single point on a slab in our DFT code, with a search for lower electronic states, 2 runs (84 to 89 atoms): 251 to 435 s each on 16 vCPUs (Intel Xeon).", "optB88-vdW single point on a slab in our DFT code, with a search for lower electronic states, 2 runs (84 to 89 atoms): 63 to 83 s each on 16 vCPUs (Intel Xeon).", "RPBE single point on a slab in our DFT code, with a search for lower electronic states, 2 runs (84 to 89 atoms): 28 to 101 s each on 16 vCPUs (AMD EPYC, Intel Xeon).", "searches for saddles and their ends with a learned potential, and not DFT (89 atoms): 25 s on one shared H100.", "rev-vdW-DF2 force constants of an adsorbate by finite differences in our DFT code (89 atoms): 871 s on 16 vCPUs (Intel Xeon)."]}